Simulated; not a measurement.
{"material": "amorphous SiO₂/largely crystalline HfO₂ with an oxide layer of Ac, at 3.6×10¹⁴ cations/cm²", "family": "thinner and thicker dipole layers between amorphous silica and largely crystalline hafnia", "design": {"dopant": "Ac", "codopant": null, "share": 50, "cations": 4}, "added_cations_1e14_per_cm2": {"Ac": 3.63}, "method": "Learned potentials made this structure. NEP89 quenched the two films, and PET-MAD relaxed them, and then, with every mass set to 25 u, melted the middle of the stack at 5000 K, held it at 3200 K for 4.5 ps, cooled it to 1400 K in 9 ps and then to 100 K, and relaxed it. r²SCAN at 500 eV (PAW, Γ point, dipole correction) then relaxed it for up to 12 steps, towards 0.12 eV/Å. Atoms tagged 0 stayed where the potentials put them, and those tagged 2 moved as one body. The undoped stacks' and crystalline oxides' values were calculated beforehand in the DFT code, with the same PAW files. A threshold shift is the vacuum step of a blank, which is the same stack with a layer of HfO₂, less this stack's. The blank's layer has as many cations as this one. What HSE06 adds to the blank is taken from a blank with eight. No cell was tested for whether bonds still join the silica to the hafnia.", "check_against_measurements": "At this dose the method failed its check. With La, Al and Y, mean shifts from the blank were 0.165 V off, where predicting no shift gives 0.166, though the three came out in the measured order. From the stack with no layer, which wasn't the check's zero, they were 0.05 V off. The measured values were interpolated or scaled from other doses, and the other elements and quantities are unchecked at this one. No measured shift was compared for Ac.", "limits": "There is no silicon channel, gate metal or fixed charge, and the layer was put at the interface by hand. The potentials have no explicit long-range electrostatics. PET-MAD's energies favour large dipoles more than r²SCAN's do, so it probably exaggerates differences between layers. The slab's free faces can set its gap. The melt's height is fixed by an assumed volume for each oxide, which the added thickness mostly repeats.", "note": "This is one small glass. Its step scatters from glass to glass by 0.6 to 1.2 V, depending on the layer, so only the mean of many is a prediction. A state's shares are as the DFT code divides it among the atoms, and another division would give other shares.", "zero_of_the_shifts": "The blank only adds HfO₂ to HfO₂, which should shift nothing, yet its vacuum step lies 0.21 ± 0.05 V from that of the stack with no layer, for an unknown cause. So the zero of these shifts is unsure by about that much, and those from the blank were mostly more negative than the measured ones.", "threshold_shift_of_all_cells_V": {"mean": -0.321, "standard_error": 0.074, "cells": 128, "mean_from_the_stack_with_no_layer": -0.108}, "r2SCAN": {"vacuum_step_hafnia_less_silica_eV": -0.75, "slab_gap_eV": 4.45, "highest_filled_state_shares": {"O": 0.95, "Si": 0.0, "Hf": 0.04, "Ac": 0.0}, "lowest_empty_state_shares": {"O": 0.4, "Si": 0.0, "Hf": 0.59, "Ac": 0.01}, "threshold_shift_V": -1.119, "largest_force_left_eV_per_angstrom": 0.139, "dopants": {"Ac": {"effective_coordination_number": 6.34, "oxygen_bond_angstrom": 2.58, "share_of_its_oxygens_on_Si": 0.41, "share_of_its_oxygens_on_Hf": 0.77}}, "Si_O_Si_bridges": 43, "oxygens_on_one_Si": 10, "O_O_bonds": 0}, "structure_from_the_learned_potentials": {"cell_angstrom": [10.5, 10.5, 28.0], "elements": "O O O O Si O O Si Si Si O O Si O O O O Si Si O O O O O Si Si O Si O O O O O Si Si Si O Si Si Si Si O O O O O O Si O O O O O O O O O O Si Si Si O O Si O O Si O O O Si O O O Hf O O Hf O O O Hf O O Hf O Hf Hf O O O O Hf Hf Hf O O O Hf Hf O O O O O O O Hf Hf Hf Hf O O Hf Hf O O O O Hf O O Hf Hf O Hf O Hf O O O Hf O O O O O O Hf O O O O O O Ac Ac O O Ac O O Ac O", "tags": "0100101111100111011011101001101010000000011100100110101000010000011011102121121212222122211211122112222222111111122211111211211212121212222212111111111111", "positions_angstrom": [[6.782, 2.084, 7.408], [7.922, 8.567, 10.809], [2.41, 1.189, 8.205], [6.141, 0.869, 5.168], [1.557, 6.314, 12.024], [6.708, 7.78, 6.436], [5.119, 5.266, 12.744], [10.012, 0.546, 14.114], [0.188, 5.579, 9.641], [7.056, 7.457, 11.708], [0.225, 2.37, 12.142], [4.824, 8.987, 5.289], [7.979, 6.825, 6.854], [5.031, 2.22, 12.035], [4.49, 5.947, 10.1], [1.55, 6.128, 10.404], [10.348, 5.186, 8.09], [2.434, 0.347, 9.605], [8.369, 7.349, 9.768], [9.706, 1.882, 7.81], [1.26, 0.544, 10.679], [3.858, 8.01, 16.139], [9.813, 6.827, 10.169], [5.014, 4.557, 7.605], [4.775, 2.035, 10.428], [10.426, 5.354, 6.474], [1.465, 5.712, 6.022], [10.484, 3.959, 12.04], [2.269, 9.301, 9.15], [2.702, 5.34, 8.3], [10.318, 4.224, 10.443], [10.083, 3.88, 5.918], [9.246, 1.931, 14.531], [9.359, 0.531, 8.644], [7.016, 2.098, 5.795], [4.957, 0.007, 5.896], [5.346, 5.989, 5.346], [6.513, 0.741, 8.265], [1.21, 9.049, 7.928], [5.143, 7.518, 5.956], [9.977, 2.309, 6.264], [7.283, 6.318, 10.483], [9.813, 0.048, 12.569], [1.337, 4.758, 12.592], [9.336, 6.486, 5.979], [7.905, 10.429, 8.283], [3.74, 0.797, 10.382], [2.366, 6.455, 7.173], [0.948, 1.643, 5.929], [5.458, 7.705, 11.803], [6.079, 1.372, 9.705], [7.331, 5.355, 7.044], [0.637, 7.25, 12.928], [8.602, 1.874, 5.455], [4.21, 3.417, 9.74], [1.222, 7.476, 7.718], [6.362, 3.542, 5.395], [3.753, 7.246, 6.819], [2.174, 0.802, 6.609], [4.564, 6.344, 11.678], [5.979, 4.816, 6.324], [10.334, 9.829, 8.204], [5.356, 10.391, 7.494], [4.13, 4.898, 8.921], [1.809, 9.721, 6.581], [3.11, 6.708, 12.365], [4.871, 1.87, 13.63], [3.577, 0.885, 5.788], [9.312, 0.983, 10.191], [6.407, 1.954, 14.18], [10.398, 0.986, 11.374], [8.545, 7.534, 8.174], [7.671, 5.611, 21.006], [0.083, 6.892, 16.884], [2.42, 6.73, 21.302], [2.264, 6.741, 19.182], [5.561, 1.142, 16.576], [9.422, 1.479, 21.303], [8.173, 2.504, 16.686], [7.669, 8.137, 20.813], [10.132, 4.174, 17.832], [4.17, 4.147, 22.402], [4.161, 2.89, 20.819], [5.92, 8.103, 22.765], [2.419, 1.482, 21.304], [6.452, 9.593, 15.178], [5.922, 6.729, 21.297], [4.169, 9.396, 22.4], [2.422, 5.296, 22.832], [3.473, 5.696, 17.291], [9.813, 9.401, 18.662], [0.667, 8.137, 20.816], [7.896, 8.914, 18.599], [3.858, 7.764, 18.169], [4.345, 1.207, 18.244], [5.923, 5.295, 22.826], [0.668, 2.888, 20.821], [7.3, 4.415, 18.27], [4.646, 9.849, 15.831], [5.921, 1.479, 21.302], [9.421, 2.852, 22.774], [2.417, 8.104, 22.772], [5.92, 0.043, 22.829], [2.421, 0.045, 22.83], [4.169, 0.364, 21.01], [7.669, 2.887, 20.818], [5.652, 5.067, 15.767], [9.995, 3.277, 15.994], [7.806, 2.34, 18.626], [0.733, 0.494, 18.43], [5.343, 4.914, 17.686], [4.038, 0.548, 14.156], [4.795, 9.59, 18.041], [0.67, 9.392, 22.401], [7.671, 9.392, 22.399], [9.421, 0.042, 22.83], [1.886, 9.273, 18.231], [6.054, 1.596, 19.23], [5.474, 6.699, 18.805], [7.426, 0.76, 15.696], [9.39, 6.767, 19.234], [7.671, 0.362, 21.012], [2.362, 1.792, 15.245], [8.784, 5.744, 17.568], [9.419, 8.1, 22.768], [0.6, 7.786, 18.587], [1.522, 3.671, 15.611], [7.672, 4.145, 22.398], [0.568, 1.625, 16.82], [9.419, 5.294, 22.828], [4.195, 3.259, 17.926], [0.671, 4.144, 22.405], [2.366, 1.514, 19.138], [5.919, 2.855, 22.77], [7.661, 7.024, 13.132], [0.671, 0.361, 21.011], [0.672, 5.609, 21.012], [2.419, 2.854, 22.775], [9.422, 6.728, 21.299], [4.162, 8.139, 20.816], [9.557, 1.557, 19.202], [4.169, 5.613, 21.011], [9.236, 4.435, 12.883], [7.7, 0.134, 17.701], [9.203, 9.99, 15.053], [7.123, 4.416, 13.817], [1.926, 4.151, 18.632], [1.108, 0.645, 14.305], [7.874, 7.574, 17.194], [9.504, 7.564, 14.571], [8.916, 5.073, 15.61], [3.081, 0.669, 16.655], [3.421, 5.448, 14.839], [3.844, 2.991, 14.31]]}, "structure_after_r2SCAN": {"cell_angstrom": [10.5, 10.5, 28.0], "elements": "O O O O Si O O Si Si Si O O Si O O O O Si Si O O O O O Si Si O Si O O O O O Si Si Si O Si Si Si Si O O O O O O Si O O O O O O O O O O Si Si Si O O Si O O Si O O O Si O O O Hf O O Hf O O O Hf O O Hf O Hf Hf O O O O Hf Hf Hf O O O Hf Hf O O O O O O O Hf Hf Hf Hf O O Hf Hf O O O O Hf O O Hf Hf O Hf O Hf O O O Hf O O O O O O Hf O O O O O O Ac Ac O O Ac O O Ac O", "tags": "0100101111100111011011101001101010000000011100100110101000010000011011102121121212222122211211122112222222111111122211111211211212121212222212111111111111", "positions_angstrom": [[6.782, 2.084, 7.408], [7.982, 8.674, 10.757], [2.41, 1.189, 8.205], [6.141, 0.869, 5.168], [1.707, 6.309, 11.904], [6.708, 7.78, 6.436], [5.242, 5.404, 12.581], [10.261, 0.576, 14.055], [0.164, 5.653, 9.651], [7.132, 7.564, 11.665], [0.399, 2.388, 11.922], [4.824, 8.987, 5.289], [7.979, 6.825, 6.854], [5.123, 2.365, 11.933], [4.6, 6.021, 9.971], [1.6, 6.109, 10.295], [10.348, 5.186, 8.09], [2.477, 0.314, 9.586], [8.453, 7.446, 9.763], [9.706, 1.882, 7.81], [1.259, 0.393, 10.609], [4.102, 8.134, 15.879], [9.951, 7.038, 10.081], [5.014, 4.557, 7.605], [4.773, 2.074, 10.392], [10.426, 5.354, 6.474], [1.465, 5.712, 6.022], [10.736, 3.972, 12.115], [2.351, 9.278, 9.085], [2.702, 5.34, 8.3], [10.136, 4.486, 10.668], [10.083, 3.88, 5.918], [9.416, 1.924, 14.358], [9.359, 0.531, 8.644], [7.016, 2.098, 5.795], [4.957, 0.007, 5.896], [5.346, 5.989, 5.346], [6.513, 0.741, 8.265], [1.21, 9.049, 7.928], [5.143, 7.518, 5.956], [9.977, 2.309, 6.264], [7.427, 6.379, 10.489], [9.934, 0.038, 12.54], [1.687, 4.706, 12.396], [9.336, 6.486, 5.979], [7.905, 10.429, 8.283], [3.733, 0.838, 10.396], [2.366, 6.455, 7.173], [0.948, 1.643, 5.929], [5.542, 7.85, 11.637], [6.063, 1.383, 9.678], [7.331, 5.355, 7.044], [0.759, 7.123, 12.871], [8.602, 1.874, 5.455], [4.169, 3.436, 9.712], [1.222, 7.476, 7.718], [6.362, 3.542, 5.395], [3.753, 7.246, 6.819], [2.174, 0.802, 6.609], [4.675, 6.472, 11.53], [5.979, 4.816, 6.324], [10.334, 9.829, 8.204], [5.356, 10.391, 7.494], [4.13, 4.898, 8.921], [1.809, 9.721, 6.581], [3.219, 6.856, 12.163], [5.038, 2.004, 13.523], [3.577, 0.885, 5.788], [9.326, 0.993, 10.183], [6.596, 2.109, 13.983], [10.463, 0.959, 11.32], [8.545, 7.534, 8.174], [7.936, 5.781, 20.714], [0.376, 6.971, 16.649], [2.684, 6.9, 21.01], [2.515, 6.902, 18.918], [5.795, 1.253, 16.338], [9.686, 1.649, 21.012], [8.333, 2.727, 16.364], [7.934, 8.307, 20.522], [10.239, 4.308, 17.512], [4.434, 4.316, 22.11], [4.426, 3.06, 20.527], [6.184, 8.273, 22.473], [2.684, 1.651, 21.012], [6.693, 9.752, 14.887], [6.186, 6.899, 21.005], [4.434, 9.566, 22.108], [2.687, 5.466, 22.54], [3.713, 5.838, 17.08], [10.09, 9.572, 18.367], [0.931, 8.307, 20.524], [8.189, 9.069, 18.342], [4.12, 7.892, 17.912], [4.589, 1.339, 18.007], [6.188, 5.465, 22.534], [0.932, 3.057, 20.529], [7.469, 4.537, 18.077], [4.89, 9.978, 15.589], [6.185, 1.649, 21.01], [9.685, 3.022, 22.482], [2.682, 8.273, 22.48], [6.184, 0.213, 22.537], [2.686, 0.215, 22.538], [4.434, 0.534, 20.718], [7.934, 3.057, 20.526], [5.843, 5.159, 15.547], [10.111, 3.568, 15.534], [8.084, 2.468, 18.31], [1.001, 0.644, 18.095], [5.528, 5.0, 17.451], [4.234, 0.653, 13.961], [5.045, 9.715, 17.781], [0.934, 9.562, 22.109], [7.935, 9.561, 22.107], [9.685, 0.212, 22.539], [2.146, 9.41, 17.93], [6.308, 1.78, 18.95], [5.748, 6.829, 18.547], [7.666, 0.9, 15.459], [9.606, 6.998, 18.966], [7.935, 0.532, 20.72], [2.52, 1.95, 15.106], [8.915, 5.844, 17.429], [9.684, 8.27, 22.476], [0.864, 7.936, 18.296], [1.682, 3.888, 15.387], [7.936, 4.315, 22.107], [0.826, 1.848, 16.535], [9.684, 5.464, 22.536], [4.371, 3.357, 17.627], [0.935, 4.314, 22.113], [2.596, 1.657, 18.875], [6.184, 3.024, 22.478], [7.724, 7.082, 13.062], [0.935, 0.53, 20.719], [0.937, 5.779, 20.72], [2.683, 3.024, 22.484], [9.687, 6.898, 21.007], [4.426, 8.309, 20.524], [9.841, 1.715, 18.91], [4.434, 5.783, 20.719], [9.815, 4.29, 13.394], [7.956, 0.32, 17.47], [9.539, 10.073, 15.097], [7.26, 4.557, 13.66], [2.054, 4.251, 18.279], [1.356, 0.764, 14.087], [8.145, 7.763, 16.925], [9.607, 7.68, 14.538], [8.907, 5.335, 15.476], [3.296, 0.792, 16.452], [3.549, 5.635, 14.652], [4.042, 3.12, 14.225]]}, "run_times": ["melt and quench of 2 cells with the learned potential PET-MAD, 64 runs (154 atoms): 1,925 to 4,629 s each on 4 vCPUs (AMD EPYC, Intel Xeon).", "r²SCAN relaxation, 128 runs (154 atoms): 229 to 1,231 s each on 16 vCPUs (AMD EPYC, Intel Xeon).", "HSE06 single point, 4 runs (154 atoms): 626 to 1,275 s each on 16 vCPUs (AMD EPYC)."]}